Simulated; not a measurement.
{"formula": "Rb2K2Au2O", "space_group": "Immm", "property": "effective masses", "method": {"name": "r²SCAN without spin–orbit coupling or phonons, as the bare bands' conductivity masses, averaged over each edge's carriers at 300 K", "program": "The DFT code and BoltzTraP2 26.3.1"}, "notes": ["A carrier's mass is the harmonic mean over directions.", "The distance to the next band is the least at one k-point, among the states within 0.1 eV of the edge.", "Spin–orbit coupling on its heavy atoms can change the masses markedly.", "Values are capped at 50 mₑ. A heavier mass is only rough, and the interpolation's noise can make it far too light.", "Coordinates of k are in the reciprocal axes of the conventional cell.", "The remaining notes are on the crystal's structure and ground state.", "In an intermetallic compound, boride, carbide or silicide of a transition metal, the gap in r²SCAN can be too wide as well as too narrow."], "caution": "Some of these results are doubtful; see the notes after them.", "values": {"electron_mass_mₑ": 0.43, "electron_masses_by_direction_mₑ": {"along b": 0.33, "along c": 0.44, "along a": 0.63}, "electron_density_of_states_mass_mₑ": 0.69, "effective_density_of_conduction_states_at_300_K_per_cm3": 1.4e+19, "conduction_bottom_at": "near k = (0, 0.36, 1)", "distance_to_the_next_conduction_band_eV": 0.92, "hole_mass_mₑ": 8.7, "hole_masses_by_direction_mₑ": {"along a": 2.9, "along b": "over 50", "along c": "over 50"}, "hole_density_of_states_mass_mₑ": 14, "effective_density_of_valence_states_at_300_K_per_cm3": 1.3e+21, "valence_top_at": "zone-boundary point k = (0.5, 0, 0.5)", "distance_to_the_next_valence_band_eV": 0.09}, "structure": {"cell": {"a": 4.255, "b": 7.237, "c": 14.688}, "sites": [["Rb", "4g", 0, 0.2483, 0], ["K", "4i", 0, 0, 0.3269], ["Au", "4j", 0.5, 0, 0.1569], ["O", "2c", 0.5, 0.5, 0]], "relaxed_in": "r²SCAN", "starting_structure": "a calculated one from the Alexandria database"}, "ground_state": {"method": "r²SCAN", "program": "dft", "energy_above_hull_meV_per_atom": 64, "magnetic_order": "none"}, "notes_on_the_results": {"notes": ["Holes, whose edge lies at the zone-boundary point k = (0.5, 0, 0.5): 2.91 mₑ along a, 510 along b and 2700 along c, with a harmonic mean of 8.66. Their density-of-states mass, with all bands and valleys, is 13.6 mₑ. At the edge's own wavevector, the next band lies 0.21 eV lower. Among the states within 0.1 eV of the edge, that vertical distance falls to about 0.09 eV.", "The gap of these bands, 0.98 eV, is well under HSE06's with spin–orbit coupling, 1.63, so their edges may be other states than the real ones, or have other shapes."], "on_the_method": {"known_error": "We have no test on bands as narrow as its holes', whose masses depend strongly on the functional, and whose real carriers often hop as small polarons."}}, "run_times": {"this_property": ["r²SCAN single point with band energies, 3 runs (7 atoms, 120 k-points): from 10 s (bands at 2 k-points) to 17 s (bands at 114 k-points) on 4 vCPUs (Intel Xeon), summing to 41 s.", "r²SCAN single point with band energies, 4 runs (7 atoms, 120 k-points): from 10 s to 16 s (both of those: bands at 320 k-points) on 16 vCPUs (Intel Xeon), summing to 50 s.", "BoltzTraP2, band interpolation and Boltzmann transport (7 atoms, 4 bands, 540 irreducible k-points): 15 s on 4 vCPUs (Intel Xeon).", "Together these used 17 vCPU-minutes."]}}